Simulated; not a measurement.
{"formula": "Tl3Pm2TbTe6", "space_group": "C2/m", "property": "relaxed structure and formation energy", "method": {"name": "r²SCAN+rVV10", "program": "our DFT code"}, "notes": ["A learned potential took the relaxation's first steps, and DFT finished it. No distortion of lower symmetry was looked for, except any that an order of spins or orbitals brings, so the crystal may be unstable against one.", "The values with spin–orbit coupling rest on a further run, with no atom moved. All the others leave it out. In our tests on six compounds, our DFT code and VASP differed by 0.01 eV per atom on average in the coupling's effect on the formation energy.", "The hull is built from a list of measured and predicted phases of these elements, in the same method. Most of those were relaxed by a learned potential and then loosely by DFT, which in a few left the potential's cell as it was.", "The density takes Pm's mass number as 145.", "A label such as Tl1 counts that element's sites, in the structure's order.", "The formation energy is relative to hcp Tl, double hcp Pm, hcp Tb (taken without spin, though weak 5d moments would lower that metal by about 20 meV per atom in r²SCAN with 4f frozen) and trigonal Te.", "Our list of phases has no other structure of this formula, so none was compared.", "Pm and Tb are calculated as trivalent, with their 4f electrons held in the core, so those moments and levels are left out. Their PAW files are pslibrary's, regenerated with an added f projector that was set by agreement with VASP.", "Holding 4f in the core leaves false steps in formation energy from one lanthanide to the next. The energy above the hull mostly cancels these steps. A frozen 4f shell overstates the lanthanides' contraction. In our r²SCAN tests against measured cells, insulators' volumes were typically 2% too large with Pr or Nd and 1 to 2% too small with Dy to Tm, against 0.5% too large with Y, La or Lu.", "Promethium has no stable isotope, so this crystal is radioactive.", "Without spin–orbit coupling, a narrow gap in r²SCAN+rVV10 of a compound of Sb, Te, Hg or Tl can be too wide as well as too narrow.", "With spin–orbit coupling a gap in r²SCAN+rVV10 is usually too narrow, so it needn't be nearer the real one than the gap without.", "Its values with spin–orbit coupling are our DFT code's without it, plus the changes that VASP finds in r²SCAN, since our DFT code can't add it with our PAW files that hold 4f electrons in the core."], "structure": {"cell": {"a": 7.748, "b": 13.419, "c": 8.484, "beta": 107.72}, "sites": [["Tl", "2a", 0, 0, 0], ["Tl", "4g", 0, 0.3315, 0], ["Pm", "4h", 0, 0.1664, 0.5], ["Tb", "2d", 0, 0.5, 0.5], ["Te", "4i", 0.2457, 0, 0.7212], ["Te", "8j", 0.2371, 0.3359, 0.7194]], "relaxed_in": "r²SCAN+rVV10", "before_relaxation": {"source": "a calculated one from the Alexandria database", "space_group": "C2/m", "cell": {"a": 7.826, "b": 13.555, "c": 8.587, "beta": 107.69}, "sites": [["Tl", "2a", 0, 0, 0], ["Tl", "4g", 0, 0.3319, 0], ["Pm", "4h", 0, 0.1665, 0.5], ["Tb", "2d", 0, 0.5, 0.5], ["Te", "4i", 0.2445, 0, 0.7183], ["Te", "8j", 0.2365, 0.3358, 0.717]]}}, "values": {"formation_energy_eV_per_atom": -1.25, "energy_above_hull_meV_per_atom": 1, "band_gap_eV": 0.7, "gap_is_direct": false, "least_direct_gap_eV": 1.49, "density_g_per_cm3": 7.22, "volume_Å3_per_atom": 35.01, "magnetic_order_without_4f_moments": "none", "formation_energy_with_spin_orbit_eV_per_atom": -1.212, "band_gap_with_spin_orbit_eV": 0.59, "least_direct_gap_with_spin_orbit_eV": 1.29, "dimensions_of_bonding": 3, "is_polar": false, "nearest_neighbours_Å": {"Tb–Te": 3.1, "Pm–Te": 3.15, "Tl–Te": 3.42}, "neighbours": {"Tl1": "6 Te (4 at 3.42 and 2 at 3.46 Å) [TlTe₆ octahedron, angles 80 to 100°]", "Tl2": "6 Te (2 at 3.42, 2 at 3.43 and 2 at 3.45 Å) [TlTe₆ octahedron, angles 80 to 99°]", "Pm": "6 Te (4 at 3.15 and 2 at 3.16 Å) [PmTe₆ octahedron]", "Tb": "6 Te (4 at 3.10 and 2 at 3.11 Å) [TbTe₆ octahedron]", "Te1": "1 Tb at 3.11 Å, 2 Pm at 3.16 Å and 3 Tl (2 at 3.43 and 1 at 3.46 Å)", "Te2": "1 Tb at 3.10 Å, 2 Pm at 3.15 Å and 3 Tl (2 at 3.42 and 1 at 3.45 Å)"}, "lowest_mixture_of_other_formulas": [{"formula": "TlPmTe2", "space_group": "R-3m", "share_of_atoms": 0.667, "formation_energy_eV_per_atom": -1.254, "structure_is_by_analogy": true}, {"formula": "TlTbTe2", "space_group": "R-3m", "share_of_atoms": 0.333, "formation_energy_eV_per_atom": -1.243, "structure_is_from": "the Materials Project"}], "energy_above_that_mixture_meV_per_atom": 1}, "notes_on_the_results": {"notes": ["Through its 6 Te, each Tl shares edges with 6 Tl, 4 Pm and 2 Tb, and corners with 4 Pm and 2 Tb. Through its 6 Te, Pm shares edges with 6 Tl, 3 Pm and 3 Tb, and corners with 6 Tl. Through its 6 Te, Tb shares edges with 6 Tl and 6 Pm, and corners with 6 Tl.", "No moments survive from a start with parallel spins.", "The band gap is indirect, from the zone-boundary point k = (0, 0, 0.5) to the zone-boundary point k = (0.5, 0.5, −0.5). The least direct gap lies at the zone-boundary point k = (0, 0, 0.5). Here k is in the reciprocal axes of the conventional cell.", "In VASP's r²SCAN, the gap with spin–orbit coupling is 0.63 eV, against 0.75 eV without it. Its band edges weren't searched for again with spin–orbit coupling, so its gap with that may be too wide."], "on_the_method": {"known_error": "On compounds with a large volume per atom in our tests, it missed measured formation enthalpies by 0.06 eV per atom and volumes by 1.7% on average. Its competing phases and elements may have used any of our builds. Put on one zero, their energies agreed within 0.13 meV per atom in nine of ten, but about one magnetic run in fifty ended in another state."}}, "run_times": {"relaxation_and_ground_state": ["The learned potential PET-OMat, first guess at the structure, which DFT may not use (12 atoms): 10 s on 4 vCPUs (Intel Xeon).", "Our DFT code, r²SCAN+rVV10 single point (12 atoms, 3×3×3 k-mesh, spin-polarised): 50 s on 4 vCPUs (Intel Xeon).", "Our DFT code, r²SCAN+rVV10 relaxation, 2 runs (12 atoms): 6 s (3×3×3 k-mesh, 5 steps) and 6 s (100 k-points, 2 steps) on 16 vCPUs (AMD EPYC).", "Our DFT code, r²SCAN+rVV10 single point with band energies, 2 runs (12 atoms, 63 k-points): 15 s (bands at 55 k-points) and 26 s (bands at 119 k-points) on 16 vCPUs (Intel Xeon)."]}}